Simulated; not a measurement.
{"property": "local vibrational modes of a defect", "host": "bulk 2H-WSe₂", "formula": "WSe2", "defect": "N on a site of Se", "symbol": "N_Se", "charge": "0", "space_group_of_the_host": "P6_3/mmc", "series": ["Local modes of an atom on a site of Se in bulk 2H-WSe₂", "Local modes of N_Se in bulk 2H-WSe₂, by charge", "Local modes of N_Se(0) across hosts"], "method": "Every value is calculated by DFT, and not measured, in the plane-wave PAW program VASP 6.6.1, and is in the meta-GGA r²SCAN unless it's under another method's name. The cell has 72 sites, on the measured lattice (Schutte et al., Journal of Solid State Chemistry, 1987, doi:10.1016/0022-4596(87)90057-0), with one mean-value k-point, a cutoff of 500 eV and the PAW files N_GW_new, Se_GW and W_sv_GW. Each run began with a rough one in PBEsol. The form and spin that it starts from were the lowest at this charge in HSE06, in a search of many sites, shapes and spins in our DFT code, on an earlier build, in which this charge is stable for some Fermi levels. That leaves out states whose carrier spreads into the host's bands. Such a search misses a lower form in about 4% of cases. r²SCAN relaxed that start, and moved the light atom (N#1) by ±0.02 Å along three axes. The other force constants began as the perfect supercell's in r²SCAN, with guessed springs for new bonds. Those that a local mode needs were then calculated, by further moves along it, until at least 95% of it lay along calculated moves. That analysis is by our own code. To compare methods, the screened hybrid HSE06 and the GGAs PBEsol and RPBE were each set to relax the defect in that cell, and to move it there along the highest of those modes, up to three (only the highest of a degenerate set), allowing for a small change in their shape. All keep that one lattice. Each method's own would change its values. There is no dispersion term, spin–orbit coupling, temperature or zero-point expansion of the lattice.", "lab_check": "For modes of heavier atoms, r²SCAN passed a check against 45 measured lines in semiconductors, with none in an oxide. It found no mode for one. Its harmonic values of the rest were 2.0% off on average and 9% at worst, and its changes between defects in one host were 8% off, with the right sign in 269 of the 270 that were over 3%. HSE06 was about 2% off, and PBEsol and RPBE 3 to 4% too low. Over both H and heavier atoms, 45 isotope shifts were 4.6% off. Most of the measured lines were read in abstracts, reviews and tables, and no mode in a gap of the host's bands was among them.", "known_error": "In 95 defects in oxides, nitrides and other crystals with wide gaps, a cell of about twice this size changed local modes by 0.5% on average and 2.6% at most, but for one that relaxed otherwise. A 2×2×2 k-mesh changed those of about 120 defects by 0.2% on average and 3% at most. Harder PAW files at 950 eV changed 115 defects' modes by 0.5% on average and 7% at most. Moving every atom changed three defects' by at most 0.2%. A mode near a band's edge can count as local in one cell and not in another, and one can be missed if it's weakly localised, above all in a gap, or if it lies mostly on a displaced neighbour. Under 1,000 cm⁻¹ HSE06's values, which come from its forces, are now and then rough. ", "definitions": "A local mode here lies outside the perfect crystal's phonon bands (over 1% above their top, or in a gap and 2.5% clear of them), and has at least 30% of its kinetic energy on the light atoms and their neighbours. The defect's other atoms may have modes of their own, which are given apart, and only where they were calculated and lie over 2% above the bands. The point group is that of the atoms within about 3 Å of the defect, to 0.05 Å. Modes that it makes degenerate are given as one, at their mean, since the cell's shape and its k-points can split them, and can lower the point group too. Wavenumbers are harmonic unless they're called anharmonic, and are for each element's commonest isotope. Whether a mode shows in infrared absorption or Raman scattering isn't calculated. A light atom's force constants and own wavenumbers are with every other atom held, along its three principal axes, and aren't lines of a spectrum. Its quartiles are those of the wavenumbers among which its kinetic energy along that axis is shared once all atoms move. Inside the host's bands these are rough, since they rest mostly on the perfect crystal's force constants, and are no sharp lines. A small v is a vacancy.", "structure_in_r²SCAN": {"shape": "One N lies 0.72 Å from a 3-fold site of Se, with 3 W at 2.00 to 2.01 Å.", "point_group": "C3v", "atoms_Å": {"N#1": "0.000 0.000 0.000", "W#2": "1.524 -0.881 0.956", "W#3": "-0.001 1.760 0.959", "W#4": "-1.526 -0.881 0.963"}, "largest_force_left_eV/Å": 0.01}, "electrons_in_r²SCAN": {"net_spin_μB": 1, "moments_in_the_atoms'_spheres_μB": {"N#1": 0.17}, "least_gap_within_one_spin_at_the_k_point_eV": 0.53, "energies_of_other_net_spins_above_it_unrelaxed_eV": {"3 μB": 1.83}}, "top_of_the_host's_phonon_bands_in_r²SCAN": "313 cm⁻¹, from the force constants of a perfect cell of 120 sites. Those lack the long-range field of the longest longitudinal optical waves, which may lie higher, or in a gap. Without that field a gap among the optical bands can also close, and a mode in it then isn't listed.", "local_modes": [{"r²SCAN_wavenumber_cm⁻¹": 590, "degeneracy": 1, "lies": "88% above the host's phonon bands", "shares_of_its_kinetic_energy": {"N#1": 0.94}, "moves_for_a_longest_of_1": {"N#1": "-0.18 -0.01 -0.98"}, "changes_of_bonds_with_those_moves": {"N#1–W#2": 0.64, "N#1–W#3": 0.51, "N#1–W#4": 0.36}, "direction_of_N#1's_move": "10° from the c axis", "isotopes_in_r²SCAN": [{"change": "¹⁵N in place of ¹⁴N at N#1", "wavenumber_cm⁻¹": 571, "shift_cm⁻¹": -18.8}], "by_method_cm⁻¹": {"r²SCAN": 590, "HSE06": 600, "PBEsol": 576, "RPBE": 570}, "methods'_range_as_%_of_their_mean": 5.2}, {"r²SCAN_wavenumber_cm⁻¹": 579, "degeneracy": 2, "split_in_this_cell_into_cm⁻¹": [582, 576], "lies": "85% above the host's phonon bands", "shares_of_its_kinetic_energy": {"N#1": 0.97}, "isotopes_in_r²SCAN": [{"change": "¹⁵N in place of ¹⁴N at N#1", "wavenumber_cm⁻¹": 560, "shift_cm⁻¹": -19.0}], "by_method_cm⁻¹": {"r²SCAN": 582, "HSE06": 582, "PBEsol": 583, "RPBE": 568}, "methods'_range_as_%_of_their_mean": 2.7}, {"r²SCAN_wavenumber_cm⁻¹": 162, "degeneracy": 1, "lies": "in the gap between the host's phonon bands, from 147 to 175 cm⁻¹", "motion": "It's mostly a motion of other atoms, with under a tenth of its kinetic energy on N#1.", "shares_of_its_kinetic_energy": {"W#2": 0.22, "W#3": 0.22, "W#4": 0.2}, "moves_for_a_longest_of_1": {"N#1": "0.02 0.01 0.87", "W#2": "0.83 -0.56 0.06", "W#3": "-0.05 0.99 0.08", "W#4": "-0.82 -0.46 0.06"}, "changes_of_bonds_with_those_moves": {"N#1–W#2": 0.48, "N#1–W#3": 0.48, "N#1–W#4": 0.45}, "by_method_cm⁻¹": {"r²SCAN": 162, "HSE06": 162, "PBEsol": 158, "RPBE": 157}, "methods'_range_as_%_of_their_mean": 2.9}], "light_atoms_in_r²SCAN": [{"atom": "N#1", "neighbours_Å": {"W#2": 2.003, "W#3": 2.004, "W#4": 2.008}, "principal_axes": [{"axis": "0.54 -0.28 0.79", "force_constant_eV/Å²": 17.0, "own_wavenumber_cm⁻¹": 575, "quartiles_cm⁻¹": [580, 590, 590]}, {"axis": "-0.45 0.69 0.56", "force_constant_eV/Å²": 16.9, "own_wavenumber_cm⁻¹": 574, "quartiles_cm⁻¹": [580, 580, 580]}, {"axis": "0.71 0.66 -0.25", "force_constant_eV/Å²": 16.6, "own_wavenumber_cm⁻¹": 567, "quartiles_cm⁻¹": [580, 580, 580]}]}], "bonds_by_method_Å": {"mean from N#1 to W#2, W#3 and W#4": {"r²SCAN": 2.005, "HSE06": 1.998, "PBEsol": 2.003, "RPBE": 2.018}}, "host_crystal": {"primitive_cell_Å": ["3.2820 0.0000 0.0000", "-1.6410 2.8423 0.0000", "0.0000 0.0000 12.9600"], "supercell_matrices": {"72 sites": [[-2, 2, 0], [-4, -2, 0], [1, 0, 1]]}}, "run_times": ["r²SCAN relaxation, force constants and local modes, in VASP, in the small cell (72 atoms): 2,796 s on 32 vCPUs (AMD EPYC).", "HSE06 relaxation and displacements, in VASP, in the small cell (72 atoms): 10,157 s on 32 vCPUs (AMD EPYC).", "PBEsol relaxation and displacements, in VASP, in the small cell (72 atoms): 945 s on 32 vCPUs (AMD EPYC).", "RPBE relaxation and displacements, in VASP, in the small cell (72 atoms): 851 s on 32 vCPUs (Intel Xeon).", "r²SCAN single point at another spin, in VASP, in the small cell (72 atoms): 225 s on 32 vCPUs (AMD EPYC)."]}